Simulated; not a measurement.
{"formula": "Gd2Si2O7", "space_group": "Pnma", "property": "core-level binding energy in X-ray photoemission", "of": {"line": "O 1s"}, "method": {"name": "HSE06 without the valence electrons' spin–orbit coupling, with a core electron taken out of one atom in a supercell of 88 atoms, and the valence electrons relaxed (ΔSCF)", "program": "dft", "known_error": "In our tests without moments, this calculation in HSE06 missed 25 measured lines of B to Ti by 0.45 eV on average, mostly on the low side."}, "notes": ["The spins were started in the crystal's antiferromagnetic order.", "Counted from the valence band's top, an energy tells as much of that top as of the atom's charge, and a spectrum that is counted from the Fermi level would lie higher.", "The sites of O are numbered as the structure lists them, and a value without a site is the mean over its atoms.", "The energies are the calculation's own, with no measured line to set their scale. In the supercell, the DFT code's search for a lower state of the electrons was off. Satellites, vibrations and surfaces are left out.", "The remaining notes are on the crystal's structure and ground state.", "The gap in r²SCAN is typically 20 to 30% too narrow, by our tests.", "r²SCAN can choose the wrong magnetic order, or give one to a crystal that really has none."], "caution": "The crystal's structure or ground state is in some doubt; see the notes after the results.", "values": {"binding_energy_from_the_valence_band_top_eV": 527.07, "binding_energy_from_the_valence_band_top_by_site_eV": {"O1": 528.28, "O2": 526.98, "O3": 527.05, "O4": 526.84, "O5": 526.76}, "counted_from": "the valence band's top"}, "structure": {"cell": {"a": 13.864, "b": 8.29, "c": 5.066}, "sites": [["Gd", "8d", 0.1255, 0.0082, 0.1617], ["Si", "4c", 0.18, 0.25, 0.6233], ["Si", "4c", 0.461, 0.25, 0.1237], ["O", "4c", 0.0796, 0.25, 0.442], ["O", "4c", 0.1546, 0.25, 0.9328], ["O", "4c", 0.4011, 0.25, 0.8503], ["O", "8d", 0.0471, 0.584, 0.7891], ["O", "8d", 0.2317, 0.0883, 0.5162]], "relaxed_in": "r²SCAN", "starting_structure": "a measured one from the Crystallography Open Database"}, "ground_state": {"method": "r²SCAN", "program": "dft", "energy_above_hull_meV_per_atom": 0, "magnetic_order": "antiferromagnetic", "kind_of_order_is_decided_in_this_method": false}, "notes_on_the_results": {"notes": ["The same calculation in plain r²SCAN gives a mean of 528.56 eV. Part of that difference is the core's own, and alike in all of the element's crystals.", "The hole leaves the supercell charged. The DFT code adds 0.52 eV for its periodic images, with the electrons' permittivity of 3.5 that it gives in PBEsol.", "The remaining notes are on the crystal's structure and ground state.", "The crystal's relaxation began in space group Pna2_1 with 44 atoms in the primitive cell, and ended within 0.03 Å of the higher symmetry of space group Pnma.", "The magnetic order is undecided, since the lowest states are too close to rank with confidence."]}, "run_times": {"this_property": ["HSE06 single point (44 atoms, 8 k-points, spin-polarised): 59 s on 16 vCPUs (AMD EPYC).", "PBEsol DFPT permittivity and Born charges with their ground state (44 atoms, 24 k-points, spin-polarised): 12 min on 16 vCPUs (AMD EPYC).", "pydefect, image-charge correction: 1 s on 4 vCPUs (AMD EPYC).", "HSE06 ΔSCF core-level binding energy from a ground state and a core-hole run, 5 runs (88 atoms, 4 k-points, spin-polarised): 60 to 81 min each on 32 vCPUs (AMD EPYC), summing to 5.7 h.", "r²SCAN single point (44 atoms, 8 k-points, spin-polarised): 32 s on 4 vCPUs (AMD EPYC).", "r²SCAN ΔSCF core-level binding energy from a ground state and a core-hole run, 5 runs (88 atoms, 4 k-points, spin-polarised): 2.1 to 3.0 min each on 16 vCPUs (AMD EPYC), summing to 13 min.", "Together these used 189 vCPU-hours."]}}